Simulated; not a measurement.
{"material": "amorphous La₀.₉Tm₀.₁O₁.₅ on AlGaAs₂", "family": "amorphous insulators on silicon, germanium and other cubic channels", "design": {"channel": "AlGaAs2", "host": "La", "guest": "Tm", "share": 0.1, "nitrogen": 0}, "what": "one cell of amorphous La₀.₉Tm₀.₁O₁.₅", "formula": "La34Tm4O57", "method": "Quenched from the melt with the learned potential PET-MAD, which also gave the vibrations, and relaxed with its cell in r²SCAN (our DFT code). The gap with vibrations is from one snapshot, so its difference from the gap at rest is noisy. A gap is at Γ. It passes over one filled level for every 20 anions, and up to as many empty ones that are spread over fewer than ten atoms. The optical permittivity is from r²SCAN in VASP.", "check_against_measurements": {"summary": "This method failed its check, against internal photoemission from one group on 12 channels and photoemission from seven groups on silicon. Between channels, a change in the insulator's conduction edge over the channel's valence edge was 0.68 eV off (root mean square), where 0.5 was allowed and predicting no change gives 0.70. A change of insulator was 0.69 eV off for electrons, against 0.64, and 0.87 for holes, against 0.92. Without silica, both were about twice as far off as predicting no change. Against internal photoemission, the conduction edges of insulators other than silica lay 0.5 eV too low on silicon, on average, and 0.5 eV too high on germanium. Barriers for holes were 0.7 eV too high on average, and Al₂O₃'s and HfO₂'s on silicon 0.9 to 2.3 eV too high. Nine of the alloy channels weren't compared, SiGe among them. The channel's gap, which the barrier for electrons subtracts, is unchecked, as are the density, the permittivity and the bonds.", "properties": {}}, "known_limit": "Where our DFT code holds a lanthanide's 4f shell in the core, it uses pslibrary's PAW files with an added f projector. That projector was set by agreement with VASP, so a repeat in VASP isn't wholly independent.", "caveats": ["The learned potential treated Tm as Lu. DFT has Tm with its 4f shell in the core, so the edges leave out any 4f levels.", "By our own rule, a cell is partly crystallised if its cations' strongest Bragg peak is over half a perfect crystal's. Glassy ones have 0.15 to 0.4 of it, and some lie between.", "The hybrid's gaps of these glasses can miss those of real films by about 2 eV either way. Silica's is 9.9 eV against a measured 8.9 (Afanas'ev and Stesmans, 2000)."], "quench_ps": 13.8, "partly_crystallised": true, "density_g_cm3": 6.08, "optical_permittivity_zz": 4.029, "gap_ev": {"r2scan": 3.528, "hse06": 4.488, "dielectric_dependent_pbe0": 5.207, "dielectric_dependent_pbe0_with_vibrations": 5.055}, "cations": {"La": {"anions_around": 6.059, "median_bond_angstrom": 2.458}, "Tm": {"anions_around": 5.25, "median_bond_angstrom": 2.201}}, "largest_force_left_ev_angstrom": 0.067, "structure_from_learned_potential": {"lattice_angstrom": [[11.958, 0.0, 0.0], [0.0, 11.958, 0.0], [0.0, 0.0, 11.958]], "sites_fractional": [["La", 0.7162, 0.1824, 0.176], ["La", 0.6521, 0.1813, 0.5865], ["O", 0.0965, 0.3083, 0.1651], ["La", 0.4613, 0.6763, 0.3189], ["O", 0.1542, 0.6335, 0.1147], ["O", 0.8626, 0.7456, 0.0001], ["O", 0.9281, 0.0971, 0.5972], ["La", 0.5124, 0.4521, 0.6448], ["O", 0.1979, 0.6051, 0.6061], ["La", 0.3253, 0.1705, 0.7076], ["O", 0.6689, 0.3149, 0.0251], ["O", 0.9, 0.4657, 0.7646], ["La", 0.0745, 0.7152, 0.4582], ["O", 0.5751, 0.0668, 0.2386], ["O", 0.0451, 0.316, 0.4238], ["O", 0.1746, 0.7833, 0.9051], ["O", 0.319, 0.1026, 0.2305], ["O", 0.5116, 0.0932, 0.7129], ["O", 0.2802, 0.1314, 0.5046], ["Tm", 0.9177, 0.9748, 0.2596], ["La", 0.8564, 0.9066, 0.6706], ["O", 0.5425, 0.0633, 0.4732], ["La", 0.8078, 0.5155, 0.5913], ["O", 0.9499, 0.9719, 0.8452], ["La", 0.1406, 0.9687, 0.8765], ["O", 0.9162, 0.5037, 0.0839], ["La", 0.1114, 0.0105, 0.546], ["O", 0.6593, 0.6038, 0.6923], ["O", 0.4254, 0.7633, 0.8943], ["Tm", 0.0591, 0.5374, 0.7106], ["La", 0.7987, 0.9266, 0.9761], ["La", 0.5146, 0.9332, 0.1158], ["La", 0.2008, 0.9271, 0.25], ["La", 0.2049, 0.4223, 0.5075], ["O", 0.4113, 0.2474, 0.8744], ["O", 0.8846, 0.0792, 0.1145], ["O", 0.6047, 0.5546, 0.2364], ["La", 0.0159, 0.1892, 0.0289], ["O", 0.6346, 0.0495, 0.9808], ["O", 0.5572, 0.311, 0.4942], ["O", 0.14, 0.0375, 0.0737], ["La", 0.5148, 0.9342, 0.8309], ["La", 0.2299, 0.4704, 0.1911], ["La", 0.6599, 0.927, 0.37], ["O", 0.0346, 0.8407, 0.2954], ["O", 0.554, 0.5776, 0.486], ["O", 0.3273, 0.3748, 0.0455], ["La", 0.524, 0.4432, 0.0974], ["O", 0.6563, 0.5559, 0.9964], ["O", 0.1049, 0.3726, 0.6782], ["O", 0.1579, 0.56, 0.8546], ["O", 0.4157, 0.5481, 0.7989], ["O", 0.0225, 0.8515, 0.593], ["La", 0.663, 0.4303, 0.367], ["La", 0.3077, 0.1623, 0.0333], ["Tm", 0.5955, 0.7332, 0.5774], ["O", 0.3837, 0.9991, 0.9695], ["O", 0.821, 0.3041, 0.2986], ["O", 0.8203, 0.3063, 0.5611], ["O", 0.4629, 0.8078, 0.6748], ["O", 0.2281, 0.8781, 0.4446], ["La", 0.9485, 0.2642, 0.717], ["La", 0.9581, 0.4476, 0.2792], ["La", 0.2988, 0.7063, 0.7509], ["La", 0.8066, 0.4343, 0.9439], ["Tm", 0.9025, 0.2008, 0.4339], ["O", 0.9605, 0.6156, 0.5866], ["O", 0.6372, 0.3237, 0.7265], ["O", 0.3413, 0.3597, 0.6574], ["O", 0.5668, 0.3115, 0.2412], ["O", 0.3019, 0.3533, 0.3457], ["O", 0.5835, 0.7899, 0.2414], ["O", 0.7331, 0.8349, 0.5343], ["O", 0.6291, 0.809, 0.0135], ["La", 0.1705, 0.2068, 0.3161], ["La", 0.5959, 0.2123, 0.8791], ["La", 0.285, 0.4092, 0.8536], ["La", 0.6025, 0.6797, 0.8655], ["O", 0.8291, 0.5347, 0.3888], ["O", 0.5022, 0.8189, 0.4489], ["O", 0.889, 0.2591, 0.8989], ["O", 0.387, 0.5809, 0.1556], ["O", 0.7012, 0.8668, 0.7951], ["O", 0.7839, 0.8791, 0.2035], ["La", 0.4539, 0.1945, 0.3526], ["La", 0.3935, 0.9463, 0.5377], ["O", 0.3527, 0.8275, 0.1962], ["La", 0.7311, 0.6966, 0.1487], ["O", 0.249, 0.9822, 0.7033], ["La", 0.3114, 0.7232, 0.0429], ["La", 0.0249, 0.6518, 0.9859], ["O", 0.0376, 0.0758, 0.3647], ["O", 0.7989, 0.0719, 0.3603], ["O", 0.1273, 0.5403, 0.3618], ["O", 0.175, 0.1835, 0.8767]]}, "structure_after_r2scan": {"lattice_angstrom": [[12.166, 0.011, -0.096], [0.011, 11.903, 0.169], [-0.096, 0.169, 11.905]], "sites_fractional": [["La", 0.7151, 0.1744, 0.1778], ["La", 0.6528, 0.1611, 0.6038], ["O", 0.0944, 0.3119, 0.1701], ["La", 0.4738, 0.6674, 0.3075], ["O", 0.1447, 0.6256, 0.1162], ["O", 0.8657, 0.7603, 0.0016], ["O", 0.9442, 0.1004, 0.6013], ["La", 0.5155, 0.4329, 0.6456], ["O", 0.1907, 0.6126, 0.6081], ["La", 0.3187, 0.1705, 0.7073], ["O", 0.6626, 0.31, 0.0209], ["O", 0.897, 0.4681, 0.7653], ["La", 0.0765, 0.716, 0.4556], ["O", 0.5741, 0.056, 0.2471], ["O", 0.0481, 0.3129, 0.4285], ["O", 0.1629, 0.788, 0.9094], ["O", 0.3195, 0.1096, 0.2296], ["O", 0.4871, 0.0918, 0.7015], ["O", 0.2864, 0.1217, 0.5011], ["Tm", 0.9213, 0.968, 0.2658], ["La", 0.8577, 0.928, 0.6649], ["O", 0.5481, 0.0507, 0.4783], ["La", 0.805, 0.5154, 0.5893], ["O", 0.9495, 0.9735, 0.8404], ["La", 0.1328, 0.9725, 0.8734], ["O", 0.8929, 0.5188, 0.0851], ["La", 0.1178, 0.004, 0.5466], ["O", 0.6521, 0.5951, 0.7036], ["O", 0.4073, 0.7742, 0.8992], ["Tm", 0.0534, 0.5416, 0.7113], ["La", 0.8029, 0.9454, 0.9715], ["La", 0.5217, 0.9344, 0.1092], ["La", 0.2091, 0.9303, 0.2509], ["La", 0.1987, 0.4265, 0.5096], ["O", 0.4116, 0.2625, 0.8647], ["O", 0.8925, 0.0728, 0.1169], ["O", 0.6073, 0.5449, 0.2317], ["La", 0.022, 0.1894, 0.0384], ["O", 0.6573, 0.0626, 0.0254], ["O", 0.5608, 0.3004, 0.5], ["O", 0.151, 0.0327, 0.0686], ["La", 0.521, 0.9329, 0.8173], ["La", 0.231, 0.4654, 0.193], ["La", 0.6634, 0.9176, 0.3712], ["O", 0.0467, 0.8409, 0.2924], ["O", 0.5655, 0.5623, 0.4844], ["O", 0.3208, 0.3681, 0.0459], ["La", 0.5217, 0.4337, 0.0975], ["O", 0.6475, 0.5536, 0.9957], ["O", 0.1033, 0.3768, 0.687], ["O", 0.1557, 0.5695, 0.8542], ["O", 0.4077, 0.5527, 0.799], ["O", 0.0156, 0.8545, 0.5902], ["La", 0.6679, 0.4182, 0.3681], ["La", 0.3102, 0.1668, 0.0289], ["Tm", 0.5916, 0.7191, 0.5752], ["O", 0.4276, 0.0356, 0.955], ["O", 0.8263, 0.3, 0.2972], ["O", 0.8224, 0.3061, 0.5621], ["O", 0.4708, 0.7968, 0.6786], ["O", 0.2308, 0.8731, 0.4493], ["La", 0.9487, 0.2657, 0.7225], ["La", 0.9557, 0.4506, 0.279], ["La", 0.2826, 0.719, 0.7522], ["La", 0.7952, 0.4307, 0.9396], ["Tm", 0.9059, 0.1991, 0.4372], ["O", 0.9566, 0.612, 0.5776], ["O", 0.6403, 0.309, 0.7364], ["O", 0.3377, 0.363, 0.6498], ["O", 0.5676, 0.3026, 0.2423], ["O", 0.2995, 0.3562, 0.3533], ["O", 0.5886, 0.7831, 0.2229], ["O", 0.7244, 0.8304, 0.5543], ["O", 0.632, 0.8276, 0.9651], ["La", 0.175, 0.207, 0.3254], ["La", 0.5878, 0.1913, 0.886], ["La", 0.2799, 0.4134, 0.8462], ["La", 0.5644, 0.6603, 0.8634], ["O", 0.8253, 0.5318, 0.3826], ["O", 0.5028, 0.8078, 0.4423], ["O", 0.9006, 0.2654, 0.9099], ["O", 0.386, 0.5764, 0.151], ["O", 0.7041, 0.018, 0.7725], ["O", 0.7903, 0.8644, 0.2178], ["La", 0.4585, 0.1873, 0.3587], ["La", 0.3973, 0.9393, 0.5367], ["O", 0.3553, 0.8304, 0.1902], ["La", 0.7383, 0.6889, 0.1376], ["O", 0.2516, 0.9645, 0.7066], ["La", 0.2976, 0.7223, 0.0469], ["La", 0.0169, 0.6532, 0.9861], ["O", 0.0414, 0.0747, 0.3644], ["O", 0.8054, 0.0589, 0.3723], ["O", 0.1228, 0.5424, 0.3619], ["O", 0.1761, 0.1819, 0.8715]]}, "run_times": ["r²SCAN and HSE06 on the channel's crystal in our DFT code (8 atoms): 41 s on 16 vCPUs (AMD EPYC).", "melt, quench and vibrations of the glass with PET-MAD, 6 runs (95 atoms): 990 to 1,668 s each on 4 vCPUs (AMD EPYC, Intel Xeon).", "r²SCAN relaxation of the glass in our DFT code, 6 runs (95 atoms): 172 to 1,456 s each on 16 vCPUs (AMD EPYC, Intel Xeon).", "levels of the glass in our DFT code, once with HSE06 and twice with dielectric-dependent PBE0, 6 runs (95 atoms): 275 to 495 s each on 16 vCPUs (AMD EPYC, Intel Xeon).", "melt and quench of the insulator on the channel with PET-MAD, 10 runs (220 atoms): 492 to 1,166 s each on 16 vCPUs (AMD EPYC, Intel Xeon).", "r²SCAN relaxation of the stack in our DFT code, 10 runs (220 atoms): 289 to 1,068 s each on 16 vCPUs (AMD EPYC, Intel Xeon)."]}